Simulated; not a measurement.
{"formula": "LaYbO3", "space_group": "Pnma", "property": "relaxed structure and formation energy", "method": {"name": "r²SCAN", "program": "our DFT code", "known_error": "On oxides and halides in our tests, it missed measured formation enthalpies by 0.07 eV per atom and volumes by 1% on average."}, "notes": ["The values with spin–orbit coupling rest on a further run, with no atom moved and the spins started along c. All the others leave it out. In our tests on six compounds, our DFT code and VASP differed by 0.01 eV per atom on average in the coupling's effect on the formation energy.", "The hull is built from a list of measured and predicted phases of these elements, in the same method. Most of those were relaxed by a learned potential and then loosely by DFT, which in a few left the potential's cell as it was.", "A label such as O1 counts that element's sites, in the structure's order.", "The formation energy is relative to double hcp La, fcc Yb and O₂ molecules.", "Our list of phases has no other structure of this formula, so none was compared.", "r²SCAN binds trivalent Yb too weakly, by about 0.6 eV for each Yb atom beyond its usual error, and divalent YbCl₂ by 0.4, in our tests against measurement. It also puts Yb's filled 4f levels too high, which narrows the gap of a compound of divalent Yb or closes it.", "Beside the open 4f shell of trivalent Ce, Eu or Yb, the gap in r²SCAN usually opens at the 4f levels, and was 4 to 8 times too narrow in our tests on five oxides.", "With spin–orbit coupling a gap in r²SCAN is usually too narrow, so it needn't be nearer the real one than the gap without.", "r²SCAN can choose the wrong magnetic order, or give one to a crystal that really has none."], "caution": "Some of these results are doubtful; see the notes after them.", "structure": {"cell": {"a": 6.015, "b": 8.406, "c": 5.835}, "sites": [["La", "4c", 0.0491, 0.25, 0.4845], ["Yb", "4a", 0, 0, 0], ["O", "4c", 0.4452, 0.25, 0.6225], ["O", "8d", 0.1975, 0.5658, 0.6966]], "relaxed_in": "r²SCAN", "before_relaxation": {"source": "a calculated one from the Materials Project", "space_group": "Pna2_1", "cell": {"a": 6.133, "b": 5.927, "c": 8.462}, "sites": [["La", "4a", 0.0549, 0.0117, 0], ["Yb", "4a", 0.0056, 0.499, 0.2576], ["O", "4a", 0.0794, 0.3619, 0.5099], ["O", "4a", 0.1611, 0.8348, 0.7027], ["O", "4a", 0.2049, 0.8029, 0.3423]]}}, "values": {"formation_energy_eV_per_atom": -3.577, "energy_above_hull_meV_per_atom": 0, "cohesive_energy_eV_per_atom": 6.47, "band_gap_eV": 0.71, "gap_is_direct": true, "least_direct_gap_eV": 0.71, "density_g_per_cm3": 8.1, "volume_Å3_per_atom": 14.75, "magnetic_order": "ferromagnetic", "kind_of_order_is_decided_in_this_method": false, "net_moment_μB_per_formula_unit": 1.0, "formation_energy_with_spin_orbit_eV_per_atom": -3.602, "band_gap_with_spin_orbit_eV": 0.6, "dimensions_of_bonding": 3, "is_polar": false, "nearest_neighbours_Å": {"Yb–O": 2.2, "La–O": 2.38}, "neighbours": {"La": "8 O at 2.38 to 3.06 Å [1 more O at 3.60 Å]", "Yb": "6 O (2 at 2.20, 2 at 2.22 and 2 at 2.24 Å) [YbO₆ octahedron, angles 87 to 93°]", "O1": "2 Yb at 2.24 Å and 2 La at 2.38 and 2.51 Å", "O2": "2 Yb at 2.20 and 2.22 Å and 3 La (1 at 2.39, 1 at 2.75 and 1 at 3.06 Å)"}, "shortest_distances_of_other_pairs_Å": {"La–Yb": 3.43}, "lowest_mixture_of_other_formulas": [{"formula": "La2O3", "space_group": "P-3m1", "share_of_atoms": 0.5, "formation_energy_eV_per_atom": -3.683, "structure_is_from": "the Materials Project"}, {"formula": "Yb2O3", "space_group": "Ia-3", "share_of_atoms": 0.5, "formation_energy_eV_per_atom": -3.469, "structure_is_from": "the Materials Project"}], "energy_above_that_mixture_meV_per_atom": -1}, "measured": ["The measured magnetic order is antiferromagnetic, in a slightly canted G-type pattern, at 1.5 K, by neutron diffraction, on a powder (Martinelli et al., Journal of Physics: Condensed Matter, 2013).", "The measured Néel temperature is 2.4 K, by magnetisation and neutron diffraction, on a powder (Martinelli et al., Journal of Physics: Condensed Matter, 2013).", "Another published value of the Néel temperature is 2.7 K (quoted by Wikipedia).", "The measured static permittivity is about 26, at room temperature (quoted by Wikipedia).", "A real order can be non-collinear, or repeat over a longer distance than any of the few arrangements that are calculated.", "Measured on LaYbO3 (Pna21): volume 14.65 Å³/atom (diffraction)."], "notes_on_the_results": {"notes": ["DFT reaches this structure both by itself and after a learned potential has taken the relaxation's first steps. No distortion of lower symmetry was looked for, except any that an order of spins or orbitals brings, so the crystal may be unstable against one.", "The crystal's relaxation began in space group Pna2_1 with 20 atoms in the primitive cell, and ended within 0.03 Å of the higher symmetry of space group Pnma.", "Through its 8 O, La shares faces with 2 Yb, edges with 4 La and 4 Yb, and corners with 6 La and 2 Yb. Through its 6 O, Yb shares faces with 2 La, edges with 4 La, and corners with 2 La and 6 Yb (Yb–O–Yb 139 to 143°).", "The relaxed crystal is itself among the listed phases, one from the Materials Project, and the Materials Project or the COD lists a sample in that entry's space group, which needn't be the relaxed crystal's.", "The magnetic order is undecided, since the lowest states are too close to rank with confidence.", "The gap depends on the order: in r²SCAN and on the same k-points, another state, with opposed spins and no net moment, has a gap that is 0.10 eV wider.", "The band gap is direct, at Γ. Both edges of the gap belong to the minority spin. The conduction bands are as low at a point near k = (0, 0, 0.24), to within 0.01 eV. Here k is in the reciprocal axes of the conventional cell."]}, "run_times": {"relaxation_and_ground_state": ["Our DFT code, r²SCAN single point, 6 runs (20 atoms): from 30 s (72 k-points, light settings) to 6.5 min (36 k-points, spin-polarised) on 4 vCPUs (AMD EPYC), summing to 17 min.", "Our DFT code, r²SCAN single point, 21 runs (spin-polarised): from 56 s (40 atoms, 32 k-points, light settings) to 9.4 min (40 atoms, 72 k-points) on 16 vCPUs (AMD EPYC), summing to 76 min.", "Our DFT code, r²SCAN relaxation, 10 runs (spin-polarised): from 3.6 min (20 atoms, 36 k-points, 8 steps) to 18 min (40 atoms, 32 k-points, 9 steps) on 16 vCPUs (AMD EPYC), summing to 86 min.", "Our DFT code, r²SCAN relaxation, with its SCF unconverged (20 atoms, 64 k-points, spin-polarised): 5.4 min on 16 vCPUs (AMD EPYC).", "Our DFT code, r²SCAN single point with band energies, 3 runs (20 atoms, spin-polarised): from 67 s (36 k-points, bands at 16 k-points) to 3.2 min (144 k-points, bands at 108 k-points) on 16 vCPUs (AMD EPYC), summing to 7.3 min.", "Our DFT code, r²SCAN+SOC single point with band energies, 2 runs (20 atoms, 36 k-points): 8.0 min (bands at 16 k-points) and 21 min (with a search for the band edges over many further k-points) on 16 vCPUs (AMD EPYC).", "Together these used 56 vCPU-hours."]}}